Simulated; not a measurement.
{"formula": "Mg2Ni3Si", "space_group": "R-3m", "property": "surface energy and work function", "of": {"face": "(0 0 0 1)", "terminations": ["Si, with Mg at 0.45 Å beneath it as cut", "Mg, with 3 Ni at 1.38 Å beneath it as cut"]}, "method": {"name": "r²SCAN on a slab", "program": "dft", "known_error": "In our r²SCAN tests, work functions were 0.2 eV too low on average and up to 0.7 (37 faces of 16 crystals), and five elements' mean surface energies within 21% of measurement; compounds' are untested."}, "notes": ["The slab has no spin, so any moment that Ni would take up at the face is left out.", "The surface stress is rough: in our test on one face of a metal, it went from 0.8 to 1.9 N/m with the mesh and the thickness.", "The cut breaks 28.3 Mg–Ni (2.69 Å), 14.1 Mg–Mg (3.00 Å), 14.1 Mg–Si (2.89 Å) and 14.1 Ni–Si (2.32 Å) bonds per nm², for the two new faces together.", "The slab's two sides differ, so its energy and stress are their means, and any pair of numbers is in the order of the terminations.", "The slab is bare and stoichiometric. A learned potential (PET-OMat) chose its cut and starting positions, from which r²SCAN relaxed it, with its middle held. A reconstruction may have been missed, and no other thickness was tried."], "values": {"mean_surface_energy_J_per_m2": 1.95, "work_function_eV": [4.14, 3.21], "mean_tensile_surface_stress_averaged_over_directions_N_per_m": 2.1, "outer_atoms_move_out_from_slab_middle_A": [{"Si": -0.14}, {"Mg": -0.13}]}, "structure": {"cell": {"a": 4.949, "c": 10.97}, "sites": [["Mg", "6c", 0, 0, 0.3746], ["Ni", "9d", 0.5, 0, 0.5], ["Si", "3a", 0, 0, 0]], "relaxed_in": "r²SCAN", "starting_structure": "a calculated one from the Materials Project", "slab": {"atoms": 24, "thickness_A": 14.6, "surface_cell": {"a": 4.95, "b": 4.95, "gamma": 120.0}}}, "ground_state": {"method": "r²SCAN", "program": "dft", "energy_above_hull_meV_per_atom": 0, "magnetic_order": "none"}, "notes_on_the_results": {"notes": ["Another cut of this face gives 1.94 J/m²."]}, "run_times": {"this_property": ["The learned potential PET-OMat, first guess at the structure, which DFT may not use (6 atoms): 9 s on 4 vCPUs (AMD EPYC).", "The learned potential PET-OMat, screening and relaxations of candidate slabs, 3 runs (at most 112 atoms): from 28 s (1 face) to 2.5 min (12 faces) on 16 vCPUs, summing to 3.9 min.", "r²SCAN relaxation in a fixed cell, 6 runs (cell with vacuum): from 21 s (24 atoms, 64 k-points, 4 steps) to 2.0 min (60 atoms, 32 k-points, 4 steps) on 16 vCPUs (AMD EPYC), summing to 6.5 min.", "r²SCAN single point, 9 runs: from 26 s (24 atoms, 121 k-points, cell with vacuum) to 3.1 min (60 atoms, 72 k-points, cell with vacuum) on 16 vCPUs (AMD EPYC), summing to 12 min.", "r²SCAN single point, 3 runs (6 atoms): from 34 s (2,178 k-points) to 70 s (2,640 k-points) on 4 vCPUs (AMD EPYC), summing to 2.3 min.", "Together these used 6.2 vCPU-hours.", "These runs were for 6 cuts of its faces together."]}}